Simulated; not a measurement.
{"formula": "Ba2HTeO6", "space_group": "P1", "property": "relaxed structure and formation energy", "method": {"name": "r²SCAN", "program": "dft", "known_error": "On oxides and halides in our tests, it missed measured formation enthalpies by 0.07 eV per atom and volumes by 1% on average."}, "notes": ["The values with spin–orbit coupling rest on a further run, with no atom moved and the spins started along c. All the others leave it out.", "The hull is built from a list of measured and predicted phases of these elements, in the same method. Most of those were relaxed by a learned potential and then loosely by DFT, which in a few left the potential's cell as it was.", "A label such as Ba1 counts that element's sites, in the structure's order.", "The formation energy is relative to bcc Ba, H₂ molecules, trigonal Te and O₂ molecules.", "Our list of phases has no other structure of this formula, so none was compared.", "Its gap is called direct or indirect in the zone of the magnetic cell, which is twice as large as the crystal's primitive cell and folds its bands.", "Where the moments lie on non-metals, the gap in r²SCAN can be far narrower than a hybrid functional's.", "r²SCAN can choose the wrong magnetic order, or give one to a crystal that really has none."], "structure": {"cell": {"a": 5.283, "b": 6, "c": 6.161, "alpha": 99.33, "beta": 112.47, "gamma": 114.76}, "sites": [["Ba", "1a", 0, 0, 0], ["Ba", "1a", 0.0141, 0.5616, 0.4461], ["H", "1a", 0.6858, 0.044, 0.4719], ["Te", "1a", 0.4912, 0.2756, 0.7136], ["O", "1a", 0.0384, 0.1051, 0.5118], ["O", "1a", 0.4445, 0.0167, 0.8615], ["O", "1a", 0.482, 0.0386, 0.4349], ["O", "1a", 0.5747, 0.5296, 1.0093], ["O", "1a", 0.5498, 0.5254, 0.5554], ["O", "1a", 0.9555, 0.4709, 0.945]], "relaxed_in": "r²SCAN", "before_relaxation": {"source": "a calculated one from the Alexandria database", "space_group": "P1", "cell": {"a": 5.27, "b": 6.155, "c": 6.316, "alpha": 97.66, "beta": 113.42, "gamma": 115.06}, "sites": [["Ba", "1a", 0, 0, 0], ["Ba", "1a", 0.0204, 0.5743, 0.4312], ["H", "1a", 0.7194, 0.0784, 0.4768], ["Te", "1a", 0.5006, 0.2843, 0.7153], ["O", "1a", 0.0444, 0.1179, 0.4755], ["O", "1a", 0.4186, 0.0033, 0.8363], ["O", "1a", 0.5079, 0.0681, 0.4407], ["O", "1a", 0.5151, 0.4904, 0.9864], ["O", "1a", 0.5924, 0.5547, 0.5821], ["O", "1a", 0.9622, 0.4444, 0.9532]]}}, "values": {"formation_energy_eV_per_atom": -1.91, "energy_above_hull_meV_per_atom": 90, "cohesive_energy_eV_per_atom": 4.48, "band_gap_eV": 0.98, "gap_is_direct": false, "least_direct_gap_eV": 1.07, "density_g_per_cm3": 5.48, "volume_Å3_per_atom": 15.13, "magnetic_order": "antiferromagnetic", "kind_of_order_is_decided_in_this_method": true, "net_moment_μB_per_formula_unit": 0.0, "formation_energy_with_spin_orbit_eV_per_atom": -1.903, "band_gap_with_spin_orbit_eV": 0.98, "dimensions_of_bonding": 3, "is_polar": true, "nearest_neighbours_Å": {"H–O": 1.0, "Te–O": 1.89, "Ba–O": 2.69}, "neighbours": {"Ba1": "11 O at 2.76 to 3.36 Å [1 more O at 3.63 Å]", "Ba2": "10 O at 2.69 to 3.31 Å [1 more O at 3.52 Å]", "H": "1 O at 1.00 Å, facing 1 O at 1.65 Å (O–H···O 168°)", "Te": "6 O at 1.89 to 2.01 Å [TeO₆ octahedron, angles 74 to 101°]", "O1": "1 H at 1.65 Å (bonded to another atom), 1 Te at 1.89 Å and 4 Ba at 2.88 to 3.23 Å", "O2": "1 Te at 1.90 Å and 3 Ba (1 at 2.69, 1 at 2.76 and 1 at 2.78 Å)", "O3": "1 H at 1.00 Å, 1 Te at 2.01 Å and 3 Ba (1 at 2.79, 1 at 2.93 and 1 at 3.19 Å)", "O4": "1 Te at 1.94 Å and 3 Ba (1 at 2.71, 1 at 2.80 and 1 at 3.32 Å)", "O5": "1 Te at 1.90 Å and 4 Ba (3 at 2.72 to 2.84 and 1 at 3.36 Å)", "O6": "1 Te at 1.95 Å and 4 Ba at 2.92 to 3.31 Å"}, "shortest_distances_of_other_pairs_Å": {"Ba–Te": 3.59, "Ba–Ba": 3.94}, "lowest_mixture_of_other_formulas": [{"formula": "Ba3Te2O9", "space_group": "P6_3/mmc", "share_of_atoms": 0.525, "formation_energy_eV_per_atom": -2.157, "structure_is_from": "the Materials Project"}, {"formula": "Ba3TeO6", "space_group": "P-1", "share_of_atoms": 0.25, "formation_energy_eV_per_atom": -2.497, "structure_is_by_analogy": true}, {"formula": "Ba(OH)2·3H2O", "space_group": "Pnma", "share_of_atoms": 0.175, "formation_energy_eV_per_atom": -1.385, "structure_is_from": "the Materials Project"}, {"formula": "O2", "space_group": "C2/m", "share_of_atoms": 0.05, "formation_energy_eV_per_atom": -0.028, "structure_is_from": "the Materials Project"}], "energy_above_that_mixture_meV_per_atom": 90}, "notes_on_the_results": {"notes": ["DFT reaches this structure both by itself and after a learned potential has taken the relaxation's first steps. No distortion of lower symmetry was looked for, except any that an order of spins or orbitals brings, so the crystal may be unstable against one."]}, "run_times": {"relaxation_and_ground_state": ["The learned potential PET-MAD, first guess at the structure, which DFT may not use (10 atoms): 17 s on 4 vCPUs (AMD EPYC).", "r²SCAN single point, 3 runs (10 atoms): from 10 s (150 k-points, light settings) to 64 s (72 k-points, spin-polarised) on 4 vCPUs (AMD EPYC), summing to 2.0 min.", "r²SCAN single point, 24 runs (spin-polarised): from 8 s (10 atoms, 144 k-points, light settings) to 2.8 min (20 atoms, 72 k-points, light settings) on 16 vCPUs, summing to 17 min.", "r²SCAN relaxation, 2 runs (10 atoms, spin-polarised): 86 s (5×5×5 k-mesh, 10 steps) and 4.0 min (252 k-points, 18 steps) on 16 vCPUs (AMD EPYC).", "r²SCAN single point with band energies, 2 runs (20 atoms, 144 k-points, spin-polarised): 75 s (bands at 69 k-points) and 1.8 min (bands at 239 k-points) on 16 vCPUs (AMD EPYC).", "r²SCAN+SOC single point with band energies (20 atoms, 40 k-points, bands at 13 k-points): 73 s on 16 vCPUs (AMD EPYC).", "Together these used 7.2 vCPU-hours."]}}